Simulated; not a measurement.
{"series": "The ions of Ta(O)Meₙ, in the gas", "what_changes": "the number of Me ligands, n", "about": "These values are gathered from the members' own records, and the series may have further members that aren't given here. A pair of members is compared in the methods that have both. The methods disagree on it if two put it in opposite orders, each by more than any stated margin, and it's otherwise too close to tell if one is within that margin. Signs are counted likewise. A percentage is null where the mean size is within the margin. Agreement between methods doesn't show that they're right.", "quantities": [{"quantity": "the vertical ionisation energy, in eV", "methods_and_checks": ["Single points in PySCF, in a triple-zeta basis with diffuse functions (quadruple zeta for CCSD(T)), on ωB97X-D3(BJ) structures, with a shared spin–orbit shift and, unless the value is vertical, zero-point energy. A member may never have been made. The check that follows covers only the members that are marked as within it. On 24 measured vertical ionisation energies of transition metals' compounds (d⁰ and d¹⁰ halides and oxides, metallocenes and two carbonyls), ωB97M-V is off by a mean of 0.22 eV (2.3%), which passes the limit of 5% that was set beforehand, as do its trends."], "members": [{"member": "TaO", "ωB97M-V": 8.11, "PBE0-D3(BJ)": 7.82, "r²SCAN-D4": 7.79, "B2GP-PLYP-D3(BJ)": 7.88, "CCSD(T)": 7.99}, {"member": "Ta(O)Me", "note": "In ωB97M-V, Ta(O)Me is a mixture of spins (⟨S²⟩ is 0.50, against 0.00 for a pure singlet), and no energy is corrected for that.", "ωB97M-V": 7.47, "PBE0-D3(BJ)": 7.39, "r²SCAN-D4": 7.4, "B2GP-PLYP-D3(BJ)": 7.26, "CCSD(T)": 7.38}, {"member": "Ta(O)Me2", "ωB97M-V": 7.78, "PBE0-D3(BJ)": 7.77, "r²SCAN-D4": 7.79, "B2GP-PLYP-D3(BJ)": 7.67, "CCSD(T)": 7.72}, {"member": "Ta(O)Me3", "ωB97M-V": 10.34, "PBE0-D3(BJ)": 9.98, "r²SCAN-D4": 9.72, "B2GP-PLYP-D3(BJ)": 10.08, "CCSD(T)": 10.25}], "agreement": {"margin": 0.05, "all methods": {"on_each_member's_sign": {"agree": 4, "disagree": 0}, "on_each_pair's_order": {"agree": 5, "disagree": 0, "too_close_to_tell": 1}}, "PBE0-D3(BJ) against ωB97M-V": {"on_each_member's_sign": {"agree": 4, "disagree": 0}, "on_each_pair's_order": {"agree": 5, "disagree": 0, "too_close_to_tell": 1}, "mean_difference": -0.185, "mean_absolute_difference_as_percent_of_the_mean_size": 2.2, "mean_absolute_difference_in_changes_between_members_as_percent_of_their_mean_size": 14.1}, "r²SCAN-D4 against ωB97M-V": {"on_each_member's_sign": {"agree": 4, "disagree": 0}, "on_each_pair's_order": {"agree": 5, "disagree": 0, "too_close_to_tell": 1}, "mean_difference": -0.25, "mean_absolute_difference_as_percent_of_the_mean_size": 3.0, "mean_absolute_difference_in_changes_between_members_as_percent_of_their_mean_size": 23.9}, "B2GP-PLYP-D3(BJ) against ωB97M-V": {"on_each_member's_sign": {"agree": 4, "disagree": 0}, "on_each_pair's_order": {"agree": 6, "disagree": 0}, "mean_difference": -0.202, "mean_absolute_difference_as_percent_of_the_mean_size": 2.4, "mean_absolute_difference_in_changes_between_members_as_percent_of_their_mean_size": 5.3}, "CCSD(T) against ωB97M-V": {"on_each_member's_sign": {"agree": 4, "disagree": 0}, "on_each_pair's_order": {"agree": 6, "disagree": 0}, "mean_difference": -0.09, "mean_absolute_difference_as_percent_of_the_mean_size": 1.1, "mean_absolute_difference_in_changes_between_members_as_percent_of_their_mean_size": 2.0}}}, {"quantity": "the adiabatic ionisation energy, in eV", "methods_and_checks": ["Single points in PySCF, in a triple-zeta basis with diffuse functions (quadruple zeta for CCSD(T)), on ωB97X-D3(BJ) structures, with a shared spin–orbit shift and, unless the value is vertical, zero-point energy. A member may never have been made. Each ion has the lowest form that any start reached. Other isomers weren't searched for, and may lie lower. The check that follows covers only the members that are marked as within it. On 23 measured adiabatic ionisation energies of transition metals' compounds (small oxides, carbonyls, Cp compounds and three monofluorides), ωB97M-V is off by a mean of 0.22 eV (2.9%), which passes the limit of 5% that was set beforehand, as do its trends."], "members": [{"member": "TaO", "ωB97M-V": 8.08, "PBE0-D3(BJ)": 7.8, "r²SCAN-D4": 7.77, "B2GP-PLYP-D3(BJ)": 7.89, "CCSD(T)": 8.0}, {"member": "Ta(O)Me", "note": "In ωB97M-V, Ta(O)Me is a mixture of spins (⟨S²⟩ is 0.50, against 0.00 for a pure singlet), and no energy is corrected for that.", "ωB97M-V": 7.37, "PBE0-D3(BJ)": 7.27, "r²SCAN-D4": 7.28, "B2GP-PLYP-D3(BJ)": 7.18, "CCSD(T)": 7.31}, {"member": "Ta(O)Me2", "ωB97M-V": 7.33, "PBE0-D3(BJ)": 7.26, "r²SCAN-D4": 7.26, "B2GP-PLYP-D3(BJ)": 7.18, "CCSD(T)": 7.28}, {"member": "Ta(O)Me3", "ωB97M-V": 9.62, "PBE0-D3(BJ)": 9.4, "r²SCAN-D4": 9.26, "B2GP-PLYP-D3(BJ)": 9.44, "CCSD(T)": 9.53}], "agreement": {"margin": 0.05, "all methods": {"on_each_member's_sign": {"agree": 4, "disagree": 0}, "on_each_pair's_order": {"agree": 5, "disagree": 0, "too_close_to_tell": 1}}, "PBE0-D3(BJ) against ωB97M-V": {"on_each_member's_sign": {"agree": 4, "disagree": 0}, "on_each_pair's_order": {"agree": 5, "disagree": 0, "too_close_to_tell": 1}, "mean_difference": -0.167, "mean_absolute_difference_as_percent_of_the_mean_size": 2.1, "mean_absolute_difference_in_changes_between_members_as_percent_of_their_mean_size": 9.9}, "r²SCAN-D4 against ωB97M-V": {"on_each_member's_sign": {"agree": 4, "disagree": 0}, "on_each_pair's_order": {"agree": 5, "disagree": 0, "too_close_to_tell": 1}, "mean_difference": -0.208, "mean_absolute_difference_as_percent_of_the_mean_size": 2.6, "mean_absolute_difference_in_changes_between_members_as_percent_of_their_mean_size": 14.4}, "B2GP-PLYP-D3(BJ) against ωB97M-V": {"on_each_member's_sign": {"agree": 4, "disagree": 0}, "on_each_pair's_order": {"agree": 5, "disagree": 0, "too_close_to_tell": 1}, "mean_difference": -0.178, "mean_absolute_difference_as_percent_of_the_mean_size": 2.2, "mean_absolute_difference_in_changes_between_members_as_percent_of_their_mean_size": 1.7}, "CCSD(T) against ωB97M-V": {"on_each_member's_sign": {"agree": 4, "disagree": 0}, "on_each_pair's_order": {"agree": 5, "disagree": 0, "too_close_to_tell": 1}, "mean_difference": -0.07, "mean_absolute_difference_as_percent_of_the_mean_size": 0.9, "mean_absolute_difference_in_changes_between_members_as_percent_of_their_mean_size": 1.8}}}, {"quantity": "the adiabatic electron affinity, in eV"}, {"quantity": "the peak of the total cross section for ionisation by electrons, in Å²", "methods_and_checks": ["The binary-encounter-Bethe (BEB) model, on PySCF's Hartree–Fock orbitals with its threshold moved to DFT's ionisation energy, or on G₀W₀'s levels from ωB97X-D3(BJ). Both have core potentials beyond Ne. On 1 measured peak cross section of a transition metal's compound, BEB on Hartree–Fock's levels is off by 0.30 Å² (2.0%), but that is too few to judge."], "members": [{"member": "TaO", "BEB on Hartree–Fock's levels": 6.6, "BEB on G₀W₀'s levels": 7.53}, {"member": "Ta(O)Me", "note": "In ωB97M-V, Ta(O)Me is a mixture of spins (⟨S²⟩ is 0.50, against 0.00 for a pure singlet), and no energy is corrected for that.", "BEB on Hartree–Fock's levels": 9.63, "BEB on G₀W₀'s levels": 10.7}, {"member": "Ta(O)Me2", "BEB on Hartree–Fock's levels": 11.9, "BEB on G₀W₀'s levels": 13.5}, {"member": "Ta(O)Me3", "BEB on Hartree–Fock's levels": 14.6, "BEB on G₀W₀'s levels": 16.4}], "agreement": {"BEB on G₀W₀'s levels against BEB on Hartree–Fock's levels": {"on_each_member's_sign": {"agree": 4, "disagree": 0}, "on_each_pair's_order": {"agree": 6, "disagree": 0}, "mean_difference": 1.35, "mean_absolute_difference_as_percent_of_the_mean_size": 12.6, "mean_absolute_difference_in_changes_between_members_as_percent_of_their_mean_size": 12.0}}}, {"quantity": "the mean static electronic polarisability, in Å³", "methods_and_checks": ["ωB97M-V without its VV10 term, in PySCF, with all electrons in x2c-TZVPPall and diffuse functions. The polarisability is the electronic part alone, from the dipole in small static fields. The check that follows covers only the members that are marked as within it. On 16 measured polarisabilities (of hydrides, halides, three metallocenes and OsO4), ωB97M-V is off by a mean of 0.31 Å³ (3.6%), which passes the limit of 6% that was set beforehand, as do its trends."], "members": [{"member": "TaO", "ωB97M-V": 10.7}, {"member": "Ta(O)Me", "note": "In ωB97M-V, Ta(O)Me is a mixture of spins (⟨S²⟩ is 0.50, against 0.00 for a pure singlet), and no energy is corrected for that.", "ωB97M-V": 11.8}, {"member": "Ta(O)Me2", "ωB97M-V": 11.3}, {"member": "Ta(O)Me3", "ωB97M-V": 12.4}]}]}